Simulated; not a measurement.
{"material": "amorphous C₅₂Si₃₄H₁₄ at 2.204 g/cm³", "nominal_atomic_percent": {"C": 52.0, "H": 14.0, "Si": 34.0}, "how_its_cells_were_made": "Learned potentials (NEPs) cooled 6 melts of about 114 atoms (starting temperature 3600 to 4000 K) at 8.2 to 31 K/ps, at the stated density. Of several coolings of each, the amorphous one of lowest energy was annealed by the learned potential PET-MAD. The amorphous ones were 6 from the NEP fitted to PBEsol. VASP, in r²SCAN+rVV10 without spin, then relaxed each glass's atoms at 0 K. Springs hindered gas molecules from forming while it was hot. The density is an input. So fast a quench leaves far more dangling bonds than a real film has, and the composition may really crystallise or unmix.", "cells": 6, "density": {"method": "It's an input.", "g_per_cm3": 2.2}, "pressure": {"method": "The static pressure at that density, in r²SCAN+rVV10 by our DFT code.", "known_error": "It was within 1.5 GPa of VASP's in 19 films. It depends on the quench, and isn't a prediction of a deposited film's stress.", "gpa": -3.5}, "thermal_conductivity": {"method": "Calculated by the harmonic theory of Allen and Feldman, in r²SCAN+rVV10 without spin, by our plane-wave PAW DFT code. That relaxed each cell's atoms again at its volume, to 0.003 eV/Å, and found its force constants by perturbation theory, at 500 eV and the k-point (¼, ¼, ¼). They were interpolated to 4×4×4 wavevectors, with the long-ranged forces of the Born charges. Those forces are left out in cells 1, 2, 4, 5 and 6, where the filled and empty levels at that k-point, which may be a defect's, lie within 0.5 eV, and the levels there are smeared by 0.05 eV. A mode's diffusivity sums its couplings to the others by the heat flux, and we gave that sum's delta function a Gaussian's standard deviation of 1.8 meV, which is four spacings of the lower half of the modes. The modes have Bose–Einstein statistics, and the structure is frozen at every temperature. Anharmonicity, the long free paths of sound waves, any electrons' heat and a film's interfaces are left out.", "known_error": "It failed its check, and can read far too low. For 17 films of silicon nitride, silicon and carbon at room temperature, it gave a median 0.7 of the measured value, and 0.4 to 1.0 for eight in ten. It told them apart no better than one constant does. Hydrogenated silicon came out at a third of the measured value, and a bulk diamond-like carbon at under a tenth. Three carbon films read 0.8 to 1.5 at room temperature, and 0.4 to 0.9 at 100 K.", "numerical_tests": "In tests on ten networks' cells, more k-points moved the value at 300 K by 1% or less, and the Born charges' forces by up to 3%. Twice the atoms raised silicon's by 11%. VASP's force constants, with our own sum, agreed within about 1% in one cell.", "cautions": ["Some of these results are doubtful; see the notes after them."], "at_300_k_w_per_m_k": 0.905, "its_standard_error_over_the_cells": 0.03, "by_cell_at_300_k_w_per_m_k": {"1": 0.849, "2": 0.849, "3": 1.02, "4": 0.931, "5": 0.806, "6": 0.974}, "thermal_diffusivity_at_300_k_mm2_per_s": 0.51, "by_temperature_w_per_m_k": {"100 K": 0.375, "150 K": 0.582, "200 K": 0.73, "250 K": 0.833, "300 K": 0.905, "400 K": 0.995, "500 K": 1.04, "600 K": 1.07}, "notes_on_the_results": {"cautions": ["In every cell, halving or doubling the Gaussian changes the value at 100 K by 14 to 21%."]}}, "minimum_thermal_conductivity": {"method": "Cahill and Pohl's formula, for comparison, with the speeds of sound from Voigt's averages of VASP's r²SCAN+rVV10 elastic constants. For those a learned potential proposed how the ions follow a strain.", "known_error": "For 17 films, the value at 300 K was a median 0.75 of the measured one, and 0.55 to 1.5 for eight in ten. It told them apart no better than one constant does.", "longitudinal_and_transverse_speeds_km_per_s": [9.16, 5.59], "at_300_k_w_per_m_k": 1.5, "at_high_temperature_w_per_m_k": 2.2}, "thermodynamics": {"method": "Our harmonic sums over the same r²SCAN+rVV10 modes of our DFT code, at constant volume.", "known_error": "They weren't checked against measurements. They leave out anharmonicity, expansion, the glass transition and the configurational entropy.", "heat_capacity_j_per_g_k": {"100 K": 0.178, "150 K": 0.351, "200 K": 0.521, "250 K": 0.674, "300 K": 0.805, "400 K": 1.0, "500 K": 1.14, "600 K": 1.23}, "vibrational_entropy_at_300_k_j_per_k_and_mole_of_atoms": 9.17, "zero_point_energy_mev_per_atom": 134.0}, "vibrations": {"method": "Our sums over the same harmonic r²SCAN+rVV10 modes and Allen–Feldman diffusivities of our DFT code, with the cells pooled. A participation ratio is 1 where all atoms share a mode's energy equally.", "known_error": "They weren't checked against measurements. In four cells of various glasses, VASP's wavenumbers agreed within about 5 cm⁻¹ (root mean square). So small a cell describes the lowest band poorly, and overstates a localised mode's participation ratio.", "columns": ["per cent of the modes", "their mean diffusivity in mm²/s", "per cent of the conductivity at 300 K", "their mean participation ratio at Γ", "per cent of the infrared intensity at Γ, by the Born charges of cell 3"], "by_wavenumber_per_cm": {"0 to 200": [6.3, 1.375, 31.9, 0.32, 0.5], "200 to 400": [22.5, 0.629, 45.6, 0.37, 2.8], "400 to 600": [19.2, 0.356, 17.0, 0.36, 11.3], "600 to 800": [20.4, 0.127, 4.3, 0.23, 44.2], "800 to 1000": [16.8, 0.061, 1.1, 0.11, 28.8], "1000 to 1200": [6.0, 0.013, 0.0, 0.04, 2.6], "1200 to 1400": [2.5, 0.004, 0.0, 0.03, 1.5], "1400 to 1600": [1.3, 0.001, 0.0, 0.03, 1.7], "1600 to 1800": [0.1, 0.016, 0.0, 0.02, 5.4], "2000 to 2200": [0.6, 0.0, 0.0, 0.01, 0.5], "2800 to 3000": [2.0, 0.001, 0.0, 0.01, 0.4], "3000 to 3200": [2.0, 0.001, 0.0, 0.01, 0.1]}}, "run_times": ["r²SCAN+rVV10 relaxation, perturbation theory and Allen–Feldman sums in our DFT code, 5 runs (112 to 115 atoms): 495 to 614 s each on 16 vCPUs (AMD EPYC).", "r²SCAN+rVV10 relaxation, perturbation theory with a field and Allen–Feldman sums in our DFT code (115 atoms): 915 s on 16 vCPUs (AMD EPYC)."]}